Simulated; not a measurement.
{"formula": "Sr3GaN3", "space_group": "R3m", "property": "orbital make-up of the electronic states", "method": {"name": "r²SCAN, with Löwdin's projections of the states", "program": "our DFT code", "known_error": "In our tests on 61 crystals, our DFT code and VASP agreed within 0.05 eV on a centre and 1 point on a share nine times in ten, but another choice of orbitals often changes a share by 10 to 60% of itself, and typically moves a centre by 0.1 eV, or by 0.3 for an early metal's d and 0.7 for a metal's p."}, "notes": ["Our DFT code projects the states on free atoms' orbitals, made orthogonal by Löwdin's method, and our own script averages over energy, so counts and shares are approximate.", "A shell's centre is the mean energy of the middle 80% of its filled states, over all its element's atoms, and its marks are the means around their 10% and 90% points. Its count includes its share of the bonds, so a formally empty shell has one too.", "Energies are from the valence-band top, and states are counted down to −12 eV, or −17 for Ga 4s. A shell may have gaps between its marks, so its centre is a mean and needn't be a level. Weight in a distant band can pull a mark far out, and the centre too.", "The shares of the highest filled and the lowest empty state are means over any states that are degenerate with them. Those within 0.3 eV can differ, since a flatter band nearby can outweigh that state.", "The empty d shell of Sr is projected on for the shares, and not for the counts.", "The d shell of Sr is wide enough to take in part of the neighbours' states, so its weight in the filled states can be too high.", "The remaining notes are on the crystal's structure and ground state.", "The gap in r²SCAN is typically 20 to 30% too narrow, by our tests."], "caution": "Some of these results are doubtful; see the notes after them.", "values": {"filled_shells": {"Ga 4s": {"electrons_per_atom": 0.9, "centre_eV": -6.8, "lower_mark_eV": -13.9, "upper_mark_eV": -3.9}, "Ga 4p": {"electrons_per_atom": 1.5, "centre_eV": -3.92, "lower_mark_eV": -11.5, "upper_mark_eV": -1.2}, "N 2p": {"electrons_per_atom": 4.6, "centre_eV": -0.93, "lower_mark_eV": -2.8, "upper_mark_eV": -0.2}}, "shares_within_0.3_eV_of_the_valence_band_top_percent": {"N 2p": 82, "Sr 4d": 12, "the rest": 5}, "shares_within_0.3_eV_of_the_conduction_band_bottom_percent": {"Sr 4d": 9, "N 2p": 6, "Ga 4s": 5, "Ga 4p": 1, "the rest": 78}, "shares_of_the_highest_filled_state_percent": {"N 2p": 87, "Sr 4d": 9, "the rest": 4}, "shares_of_the_lowest_empty_state_percent": {"Sr 4d": 9, "Ga 4s": 5, "N 2p": 1, "Ga 4p": 1, "the rest": 84}}, "structure": {"cell": {"a": 10.943, "c": 4.022}, "sites": [["Sr", "9b", 0.1518, 0.8482, 0], ["Ga", "3a", 0, 0, 0.8005], ["N", "9b", 0.2331, 0.7669, 0.5151]], "relaxed_in": "r²SCAN", "starting_structure": "a calculated one from the Alexandria database"}, "ground_state": {"method": "r²SCAN", "program": "our DFT code", "energy_above_hull_meV_per_atom": 112, "magnetic_order": "none"}, "notes_on_the_results": {"notes": ["What a shell has below the lowest energy that is counted, as in the 2s bands of N, O and F, is left out, so its count can be short. That limit may run through a band here, so the marks and centres of Ga 4p may depend on it.", "The rest of the states lies in shells that aren't named, such as most elements' outer s, or in no orbital, as between the atoms. At the conduction-band bottom it is so large that the named shells are a poor description. Most metals' empty p shells aren't projected on, so their neighbours' counts and shares take in part of that weight.", "The remaining notes are on the crystal's structure and ground state.", "The crystal lies 112 meV per atom above another structure of this formula, a measured one (COD 4313275) in space group P6_3/m."]}, "run_times": {"this_property": ["Our DFT code, r²SCAN single point with density of states, 2 runs (7 atoms, 7×7×7 k-mesh, 15×15×15 k-mesh for the density of states): 16 to 45 s each on 16 vCPUs.", "Of these, the runs added for the analysis of the shells (methods run: r²SCAN) used 4.3 vCPU-minutes.", "Of these, the runs added for the analysis of the band edges (methods run: r²SCAN) used 12 vCPU-minutes.", "A calculation may also rest on runs that weren't added for it."]}}